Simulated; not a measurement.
{"formula": "AgCl", "space_group": "Fm-3m", "property": "the electronic and static permittivities, Born charges and optical vibrations at Γ", "method": {"name": "the dielectric response, starting from the crystal as relaxed in PBE0", "program": "our DFT code", "run_in": "PBE0", "as_run": ["Our DFT code calculated the response to a field and the vibrations at Γ by perturbation theory in PBE0, for the relaxed crystal."], "by_quantity": ["birefringence: PBE0, of the electrons alone, at long wavelengths; in size", "refractive index: PBE0, of the electrons alone, at long wavelengths"], "in_general": "Perturbation theory gives the electronic permittivity and, except in most magnets, the Born charges. Where it can't take the ground state's functional, another stands in. Harmonic vibrations give the ions' part. Against measurements, r²SCAN's electronic permittivity was typically 5% off (HSE06's 2%), at worst 31% high or 66% low, and the top frequency 3%. Across 120 crystals, r²SCAN's static permittivity was typically 4% off below 20, and 21% above. Our DFT code gives the electrons' response and force constants. A repeat uses VASP. Our own scripts take slopes where runs give only forces or Berry phases, impose symmetry and sum rules, find the modes, and apply Gonze and Lee's formulas."}, "notes": ["Our DFT code calculated the response to a field and the vibrations at Γ by perturbation theory in PBE0, for the relaxed crystal."], "structure": {"cell": {"a": 5.601}, "sites": [["Ag", "4a", 0, 0, 0], ["Cl", "4b", 0.5, 0.5, 0.5]], "relaxed_in": "PBE0", "starting_structure": "a measured one from the Crystallography Open Database"}, "values": {"electronic_permittivity": 4.06, "static_permittivity": 13.9, "refractive_index": 2.015, "birefringence": 0, "lowest_optical_vibration_at_Γ_in_cm⁻¹": 95, "highest_vibration_at_Γ_without_the_longitudinal_shift_in_cm⁻¹": 95, "highest_vibration_at_Γ_with_the_longitudinal_shift_in_cm⁻¹": 175}, "notes_on_the_results": {"notes": ["Electronic permittivity ε∞, with the ions held: 4.06. Well below the gap and above the vibrations, the mean gives a refractive index of 2.015.", "Born charges in e, as means over directions: Ag +1.45, Cl −1.45.", "Static permittivity, with the ions free and the cell held: 13.9. The ions' part comes from the vibration at 95 cm⁻¹, whose kinetic energy is 75% Cl and 25% Ag.", "Optical vibrations at Γ, without the longitudinal shift, in cm⁻¹: 95* (×3). Those marked * are infrared-active. With the field that a long polar wave brings, the highest frequency in any direction is 175 cm⁻¹."]}, "run_times": {"this_calculation": ["Our DFT code, PBE0 DFPT Γ-point phonons with their ground state (2 atoms, 6×6×6 k-mesh): 15 s on 16 vCPUs (Intel Xeon).", "Our DFT code, PBE0 single point (2 atoms, 4×4×4 k-mesh): 2 s on 16 vCPUs (Intel Xeon).", "Our DFT code, PBE0 DFPT permittivity and Born charges with their ground state, 2 runs (2 atoms): 7 s (4×4×4 k-mesh) and 11 s (6×6×6 k-mesh) on 16 vCPUs (Intel Xeon).", "Together these used 9.3 vCPU-minutes."]}}